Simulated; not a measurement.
{"formula": "C16H15FO4", "space_group": "P-1", "property": "refractive index and optical absorption", "method": {"name": "r²SCAN+rVV10 by independent particles, moved to HSE06's gap, without excitons, local fields, phonons or spin–orbit coupling", "program": "dft", "known_error": "In our tests on three crystals of molecules or rare-gas atoms the refractive index was 6 to 9% too high, partly because their relaxed cells are denser than the measured ones."}, "notes": ["Local fields, which are strong in a molecule or a molecular ion, would lower the index most along its bonds, and can halve the birefringence, though they hardly changed a carbonate's.", "The onsets rest on HSE06's gap, which is too narrow in such crystals, and leave out excitons, which lower a real edge and so take back much of that error, or reverse it. In our two tests, that gap lay 0.3 and 0.4 eV above the measured edge of absorption.", "Coordinates of k are in the reciprocal axes of the conventional cell.", "The remaining notes are on the crystal's structure and ground state.", "In a crystal of molecules, the gap in r²SCAN+rVV10 was typically 35 to 45% narrower than by G₀W₀ in our tests."], "structure": {"cell": {"a": 5.535, "b": 10.033, "c": 11.699, "alpha": 101.52, "beta": 89.64, "gamma": 90.93}, "sites": [["C", "2i", 0.0061, 0.2643, 0.048], ["C", "2i", 0.0229, 0.7996, 0.3139], ["C", "2i", 0.0118, 0.1795, 0.1302], ["C", "2i", 0.0422, 0.6461, 0.2717], ["C", "2i", 0.0345, 0.4301, 0.6331], ["C", "2i", 0.1737, 0.9241, 0.8734], ["C", "2i", 0.1833, 0.3632, 0.0477], ["C", "2i", 0.2059, 0.1931, 0.2087], ["C", "2i", 0.2119, 0.9286, 0.6601], ["C", "2i", 0.2296, 0.1611, 0.6419], ["C", "2i", 0.2494, 0.9842, 0.7851], ["C", "2i", 0.2901, 0.3915, 0.5906], ["C", "2i", 0.3134, 0.2378, 0.5499], ["C", "2i", 0.3697, 0.373, 0.1273], ["C", "2i", 0.3865, 0.2897, 0.2081], ["C", "2i", 0.4075, 0.1062, 0.8131], ["H", "2i", 0.075, 0.8532, 0.2446], ["H", "2i", 0.0907, 0.5963, 0.4404], ["H", "2i", 0.0247, 0.5401, 0.6653], ["H", "2i", 0.0728, 0.3865, 0.8048], ["H", "2i", 0.1411, 0.7473, 0.0142], ["H", "2i", 0.1445, 0.8341, 0.3875], ["H", "2i", 0.1828, 0.4306, 0.9863], ["H", "2i", 0.2282, 0.6237, 0.2437], ["H", "2i", 0.219, 0.1242, 0.2688], ["H", "2i", 0.1969, 0.2033, 0.4744], ["H", "2i", 0.2577, 0.9618, 0.9578], ["H", "2i", 0.339, 0.4403, 0.518], ["H", "2i", 0.4196, 0.4279, 0.6606], ["H", "2i", 0.4988, 0.2095, 0.525], ["H", "2i", 0.5392, 0.2993, 0.2669], ["O", "2i", 0.1865, 0.8088, 0.6173], ["O", "2i", 0.2365, 0.0185, 0.5889], ["O", "2i", 0.4054, 0.1886, 0.735], ["O", "2i", 0.4616, 0.8658, 0.1026], ["F", "2i", 0.4551, 0.533, 0.8747]], "relaxed_in": "r²SCAN+rVV10", "starting_structure": "a measured one from the Crystallography Open Database"}, "values": {"refractive_index_at_long_wavelengths": 1.77, "electronic_permittivity": 3.12, "refractive_index_at_589_nm": 1.84, "refractive_index_at_589_nm_by_polarisation": {"at 52° from a": 1.58, "at 35° from c": 1.8, "at 38° from b": 2.1}, "birefringence_at_long_wavelengths": 0.398, "birefringence_at_589_nm": 0.524, "abbe_number": 11, "onset_of_direct_absorption_at_1_per_μm_eV": 3.42, "onset_above_band_gap_eV": 0.1, "onset_of_direct_absorption_at_10_per_μm_eV": 3.45, "direct_absorption_at_589_nm_per_μm": 0, "efficiency_of_an_ideal_solar_cell_0.5_μm_thick_by_direct_absorption_percent": 1.6}, "ground_state": {"method": "r²SCAN+rVV10", "program": "dft", "energy_above_hull_meV_per_atom": 205, "magnetic_order": "none"}, "notes_on_the_results": {"notes": ["Every transition is moved up by 0.74 eV, which makes the least direct gap 3.32 eV, as in HSE06. That is also its band gap, to within 0.02 eV.", "The transition across r²SCAN+rVV10's least direct gap, at the zone-boundary point k = (0.5, −0.5, 0.5), is forbidden or nearly so: its Kane energy 2|p|²/m is under 0.01 eV. The first transition at that point whose mean Kane energy is 1 eV or more lies 0.26 eV higher.", "Some polarisation reaches 1 per μm at 3.41 eV, and at 4.36 eV all of them do, a spread of 0.95 eV. The first polarisation lies at 49° from a and the last at 43° from b, 84° apart. In between, the strongest absorption falls back to 0.74 per μm, at 4.00 eV.", "Up to 10 eV, the mean ε₂, smoothed by 0.1 eV, has 6 peaks, of which the lowest in energy and the most prominent are 5.0 at 3.6 eV, 1.0 at 4.3 eV, 2.6 at 6.0 eV and 1.7 at 6.8 eV.", "The remaining notes are on the crystal's structure and ground state.", "Its volume ends 7% smaller than in the measured structure from which it began. The calculation leaves out thermal and zero-point expansion."]}, "run_times": {"this_property": ["HSE06 single point with band energies (72 atoms, 16 k-points, bands at 4 k-points): 48 s on 32 vCPUs (Intel Xeon).", "r²SCAN+rVV10 single point with independent-particle optics (72 atoms, 30 k-points, 272 bands, k·p interpolation between the k-points): 90 s on 16 vCPUs (Intel Xeon).", "r²SCAN+rVV10 single point with independent-particle optics (72 atoms, 30 k-points, 1 k-point for the optics, 98 empty bands): 65 s on 16 vCPUs (Intel Xeon).", "Together these used 67 vCPU-minutes."]}}